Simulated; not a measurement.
{"title": "Ga in place of Si, by its depth in H-covered Si(111)", "sort": "surface segregation", "process": "epitaxy on Si from the vapour, or its doping, pretreatment or contamination", "equation": "Ga (deep) + Si (shallow) → Ga (shallow) + Si (deep)", "surface": "H-covered Si(111): unreconstructed. Each dangling bond bears H.", "series": [{"series": "surface segregation, as the dopant changes (crystal: Si; face: (111); cover: H)", "what_changes": "the dopant", "here": "Ga"}, {"series": "surface segregation, as the face changes (dopant: Ga; crystal: Si; cover: H)", "what_changes": "the face", "here": "(111)"}, {"series": "surface segregation, as the crystal changes (dopant: Ga; face: (111); cover: H)", "what_changes": "the crystal", "here": "Si"}], "method": {"slab": "The slab has 12 atomic layers, and was built at the bulk's r²SCAN+rVV10 lattice constants. Its lowest two layers are held, as is the underside's ending of H. The top's reconstruction and cover were chosen, and weren't tested against others. The dopant was relaxed from the lattice's sites. No other form, such as an interstitial, was searched for. For this record DFT relaxed all but the 27 held atoms of the slab's 126 (GaSi₁₀₇H₁₈), in a periodic cell of 11.53 by 11.53 Å at 120° (1.15 nm²) that is 32.5 Å high.", "dft": "Plane-wave PAW DFT in our DFT code, with a cutoff of 510 eV (around which the plane waves fade out), a 2×2 mesh of k-points shifted from Γ by 0.5 and 0.5 of a step, Gaussian smearing of 0.02 eV and a dipole correction. Each gas is one molecule in a box, at the same cutoff. Structures were converged on r²SCAN+rVV10's own forces, to 0.03 eV/Å unless a doubt says otherwise, by our optimiser, in which a learned potential only chooses the next point. Each energy is then a single point with a search for lower electronic states, magnetic ones included. The values in HSE06-D3(BJ), rev-vdW-DF2 and RPBE are such single points on r²SCAN+rVV10's structures, and not those methods' own minima or saddles. RPBE has no dispersion term, so can put a state that dispersion binds, as it does a large adsorbed molecule, far too high.", "search": "Each slab was relaxed by DFT from the built lattice, with no search for rebuilt forms, so a lower form may exist."}, "known_errors": ["This sort of step missed our check against measurements. Against 6 measured segregation enthalpies on Si(001) and Ge(001), r²SCAN+rVV10 was off by 0.29 eV on average (53% of their mean size), and too low in 4. On the same structures the error was 0.30 eV (53%) in HSE06-D3(BJ), 0.26 eV (47%) in rev-vdW-DF2, 0.28 eV (51%) in RPBE. Of 9 differences over 0.3 eV between those cases, r²SCAN+rVV10 had the right sign in 8, and was off by 0.39 eV (72%) on average. The references are all one laboratory's, from growth that may not have reached equilibrium, and no compound was checked.", "On our structures, mostly of non-metals, VASP's single points repeated 133 of r²SCAN+rVV10's barriers to 0.008 eV on average (1% of their mean size), and 159 reaction energies to 0.012 eV (1%). A finer k-mesh moved such values by under 0.01 eV on average (under 1%), and by 0.17 eV at most.", "Segregation energies can depend more on the k-mesh than that average, where the dopant gives a carrier. A dopant can also give its carrier to the surface's own states, and its energy then needn't have levelled off by the deep reference's layer.", "Energies are electronic ones, extrapolated to no smearing, with no zero-point, thermal or entropy terms and no spin–orbit coupling. They hold for this slab and coverage, and the slab's size wasn't varied for this case."], "values": [{"quantity": "segregation energy to the top atomic layer", "definition": "The neutral slab's energy with the Ga atom there, less that with it in the eighth atomic layer, so it's negative where the shallower site is favoured. There is one Ga atom to 115 Å² of the face, so neither state is the dilute bulk's. In a covered site the Ga atom starts bonded to that site's H.", "eV": {"r²SCAN+rVV10": 0.26, "HSE06-D3(BJ)": 0.23, "rev-vdW-DF2": 0.22, "RPBE": 0.22}, "agreement": "The slab's 3 methods with dispersion agree on the sign, and span 0.04 eV, or 15% of r²SCAN+rVV10's value. RPBE, without dispersion, has the same sign as r²SCAN+rVV10."}, {"quantity": "segregation energy to the second atomic layer", "definition": "As for the value before, at this site.", "eV": {"r²SCAN+rVV10": 0.12, "HSE06-D3(BJ)": 0.12, "rev-vdW-DF2": 0.1, "RPBE": 0.11}, "agreement": "The slab's 3 methods with dispersion agree on the sign, and span 0.02 eV, or 17% of r²SCAN+rVV10's value. RPBE, without dispersion, has the same sign as r²SCAN+rVV10."}, {"quantity": "segregation energy to the third atomic layer", "definition": "As for the value before, at this site.", "eV": {"r²SCAN+rVV10": -0.01, "HSE06-D3(BJ)": -0.01, "rev-vdW-DF2": -0.01, "RPBE": -0.02}, "agreement": "The slab's 3 methods with dispersion agree on the sign, and span 0.00 eV."}, {"quantity": "segregation energy to the fourth atomic layer", "definition": "As for the value before, at this site.", "eV": {"r²SCAN+rVV10": 0.01, "HSE06-D3(BJ)": 0.01, "rev-vdW-DF2": 0.01, "RPBE": 0.01}, "agreement": "The slab's 3 methods with dispersion agree on the sign, and span 0.00 eV."}, {"quantity": "segregation energy to the top atomic layer, with that site's H gone to the gas as ½ H₂", "definition": "The energy of the slab with a bare Ga atom in its top layer and of half a H₂ molecule, less that of the wholly covered slab with the Ga atom in the eighth atomic layer.", "eV": {"r²SCAN+rVV10": 0.05, "HSE06-D3(BJ)": -0.25, "rev-vdW-DF2": 0.07, "RPBE": 0.0}, "agreement": "The slab's 3 methods with dispersion disagree on the sign, and span 0.32 eV."}], "notes": ["In HSE06-D3(BJ) the total moment of 5 of the states doesn't fit the number of electrons, since levels are partly filled over the k-points. A state with a gap may lie lower in that method."], "states": {"about": "All of these are r²SCAN+rVV10's, unless a key names another method. An atom's number is its place in the cell, and a bonded neighbour is any atom within about 1.3 times the sum of the covalent radii, which at a saddle can be a mere contact. Bader's charges are left out where their basins were doubtful, and on a slab with covalent bonds between like atoms, where their signs can mislead. Löwdin's are on another scale, and are too positive by the electrons that their orbitals miss, as their mean shows. A slab's gap and edges are those of the whole thin slab at its k-points, surface states and underside included, so they aren't the material's own. Those points omit Γ, so they can overstate even the slab's gap, and serve only to compare states. Where a molecule has no bound empty level, its LUMO is a state of its box. The dipole is the whole cell's, and is positive where its positive end is on top.", "each": [{"state": "Ga in the top atomic layer", "formula": "GaSi₁₀₇H₁₈", "forms_relaxed_by_dft": 1, "bonded_neighbours_Å": {"Ga5": "H125 1.56, Si17 2.37, Si14 2.43, Si18 2.43"}, "loewdin_charges_e": {"Ga5": -0.09, "mean of all atoms": 0.04}, "gap_eV": {"r²SCAN+rVV10": 0.0, "HSE06-D3(BJ)": 0.0}, "dipole_e_Å": -0.22, "positions_Å": "Ga5 1.90 5.56 24.19; Si14 1.96 3.34 23.20; Si17 0.03 6.64 23.21; Si18 3.85 6.62 23.20; H125 1.93 5.54 25.74"}, {"state": "Ga in the second atomic layer", "formula": "GaSi₁₀₇H₁₈", "forms_relaxed_by_dft": 1, "bonded_neighbours_Å": {"Ga14": "Si2 2.35, Si23 2.40, Si5 2.40, Si1 2.40"}, "loewdin_charges_e": {"Ga14": -0.24, "mean of all atoms": 0.04}, "gap_eV": {"r²SCAN+rVV10": 0.0, "HSE06-D3(BJ)": 0.0}, "dipole_e_Å": -0.15, "positions_Å": "Si1 -0.05 2.21 24.03; Si2 3.89 2.19 24.03; Si5 1.90 5.60 24.03; Ga14 1.95 3.31 23.29; Si23 1.92 3.33 20.90"}, {"state": "Ga in the third atomic layer", "formula": "GaSi₁₀₇H₁₈", "forms_relaxed_by_dft": 1, "bonded_neighbours_Å": {"Ga23": "Si31 2.37, Si14 2.38, Si32 2.41, Si28 2.41"}, "loewdin_charges_e": {"Ga23": -0.24, "mean of all atoms": 0.04}, "gap_eV": {"r²SCAN+rVV10": 0.0, "HSE06-D3(BJ)": 0.0}, "dipole_e_Å": -0.11, "positions_Å": "Si14 1.93 3.32 23.32; Ga23 1.91 3.34 20.93; Si28 1.95 1.10 20.04; Si31 0.01 4.43 20.05; Si32 3.87 4.42 20.04"}, {"state": "Ga in the fourth atomic layer", "formula": "GaSi₁₀₇H₁₈", "forms_relaxed_by_dft": 1, "bonded_neighbours_Å": {"Ga31": "Si23 2.36, Si40 2.37, Si26 2.40, Si22 2.40"}, "loewdin_charges_e": {"Ga31": -0.24, "mean of all atoms": 0.04}, "gap_eV": {"r²SCAN+rVV10": 0.0, "HSE06-D3(BJ)": 0.0}, "dipole_e_Å": -0.05, "positions_Å": "Si22 -1.95 3.33 20.88; Si23 1.94 3.32 20.88; Si26 -0.02 6.68 20.88; Ga31 0.02 4.43 20.05; Si40 0.00 4.44 17.68"}, {"state": "Ga in the eighth atomic layer", "formula": "GaSi₁₀₇H₁₈", "forms_relaxed_by_dft": 1, "bonded_neighbours_Å": {"Ga68": "Si56 2.36, Si77 2.36, Si55 2.40, Si59 2.40"}, "loewdin_charges_e": {"Ga68": -0.25, "mean of all atoms": 0.04}, "gap_eV": {"r²SCAN+rVV10": 0.0, "HSE06-D3(BJ)": 0.0}, "dipole_e_Å": 0.04, "positions_Å": "Si55 -0.03 2.22 14.59; Si56 3.86 2.21 14.58; Si59 1.91 5.57 14.59; Ga68 1.94 3.32 13.77; Si77 1.92 3.33 11.41"}, {"state": "Ga in the top atomic layer, without that site's H", "formula": "GaSi₁₀₇H₁₇", "forms_relaxed_by_dft": 1, "bonded_neighbours_Å": {"Ga5": "Si14 2.33, Si18 2.34, Si17 2.34"}, "loewdin_charges_e": {"Ga5": 0.09, "mean of all atoms": 0.04}, "gap_eV": {"r²SCAN+rVV10": 1.04, "HSE06-D3(BJ)": 1.45}, "band_edges_from_the_vacuum_eV": {"r²SCAN+rVV10": {"highest_filled": -4.83, "lowest_empty": -3.79}, "HSE06-D3(BJ)": {"highest_filled": -5.04, "lowest_empty": -3.58}}, "dipole_e_Å": 0.05, "positions_Å": "Ga5 1.93 5.54 23.55; Si14 1.93 3.24 23.20; Si17 -0.07 6.70 23.20; Si18 3.92 6.70 23.20"}, {"state": "H₂ in the gas", "formula": "H₂", "bonded_neighbours_Å": {"H1": "H2 0.74"}, "loewdin_charges_e": {"H1": 0.04, "mean of all atoms": 0.04}, "homo_lumo_gap_eV": {"r²SCAN+rVV10": 10.91, "HSE06-D3(BJ)": 11.48}}]}, "run_times": ["r²SCAN+rVV10 relaxation in our DFT code, with the learned potential PET-MAD choosing the steps, 6 runs (125 to 126 atoms): 107 to 534 s each on 16 vCPUs (AMD EPYC, Intel Xeon).", "r²SCAN+rVV10 single point in our DFT code, with a search for lower electronic states, 6 runs (125 to 126 atoms): 96 to 331 s each on 16 vCPUs (AMD EPYC, Intel Xeon).", "r²SCAN+rVV10 relaxation of a molecule in our DFT code, with the learned potential PET-MAD choosing the steps (2 atoms): 15 s on 8 vCPUs (AMD EPYC).", "r²SCAN+rVV10 single point of a molecule in our DFT code, with a search for lower electronic states (2 atoms): 18 s on 8 vCPUs (AMD EPYC).", "rev-vdW-DF2 single point in our DFT code, with a search for lower electronic states, 6 runs (125 to 126 atoms): 118 to 347 s each on 16 vCPUs (AMD EPYC, Intel Xeon).", "RPBE single point in our DFT code, with a search for lower electronic states, 6 runs (125 to 126 atoms): 64 to 468 s each on 16 vCPUs (AMD EPYC, Intel Xeon, Intel Xeon 6975P-C).", "HSE06-D3(BJ) single point in our DFT code, with a search for lower electronic states, 6 runs (125 to 126 atoms): 18 s each on one H100.", "rev-vdW-DF2 single point of a molecule in our DFT code, with a search for lower electronic states (2 atoms): 9 s on 8 vCPUs (AMD EPYC).", "RPBE single point of a molecule in our DFT code, with a search for lower electronic states (2 atoms): 6 s on 8 vCPUs (AMD EPYC).", "HSE06-D3(BJ) single point of a molecule in our DFT code, with a search for lower electronic states (2 atoms): 9 s on 8 vCPUs (AMD EPYC).", "ωB97M-V single point of a molecule in our DFT code, with a search for lower electronic states (2 atoms): 22 s on 8 vCPUs (AMD EPYC)."]}